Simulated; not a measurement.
{"formula": "K2Al(IO3)6", "space_group": "R-3", "property": "relaxed structure and formation energy", "method": {"name": "r²SCAN", "program": "our DFT code", "known_error": "On oxides and halides in our tests, it missed measured formation enthalpies by 0.07 eV per atom and volumes by 1% on average. Its competing phases and elements may have used any of our builds. Put on one zero, their energies agreed within 0.13 meV per atom in nine of ten, but about one magnetic run in fifty ended in another state."}, "notes": ["A learned potential took the relaxation's first steps, and DFT finished it. No distortion of lower symmetry was looked for, except any that an order of spins or orbitals brings, so the crystal may be unstable against one.", "The values with spin–orbit coupling rest on a further run, with no atom moved and the spins started along c. All the others leave it out. In our tests on six compounds, our DFT code and VASP differed by 0.01 eV per atom on average in the coupling's effect on the formation energy.", "The hull is built from a list of measured and predicted phases of these elements, in the same method. Most of those were relaxed by a learned potential and then loosely by DFT, which in a few left the potential's cell as it was.", "The states at the Fermi level are averaged over about 0.1 eV.", "A label such as O1 counts that element's sites, in the structure's order.", "The formation energy is relative to bcc K, fcc Al, solid I₂ and O₂ molecules.", "Our list of phases has no other structure of this formula, so none was compared.", "Without a U, r²SCAN can turn an insulating oxide or halide with moments into a metal.", "r²SCAN can give a metal moments that are too large, or that the real one lacks, and can choose the wrong order."], "caution": "Some of these results are doubtful; see the notes after them.", "values": {"formation_energy_eV_per_atom": -0.803, "energy_above_hull_meV_per_atom": 18, "cohesive_energy_eV_per_atom": 3.17, "band_gap_eV": 0.0, "states_at_fermi_level_per_eV_per_atom": 0.28, "unenhanced_sommerfeld_coefficient_mJ_per_K2_per_mol_of_atoms": 0.66, "density_g_per_cm3": 4.73, "volume_Å3_per_atom": 15.03, "magnetic_order": "ferromagnetic", "kind_of_order_is_decided_in_this_method": false, "net_moment_μB_per_formula_unit": 0.84, "formation_energy_with_spin_orbit_eV_per_atom": -0.789, "band_gap_with_spin_orbit_eV": 0.0, "states_at_fermi_level_with_spin_orbit_per_eV_per_atom": 0.28, "dimensions_of_bonding": 3, "is_polar": false, "nearest_neighbours_Å": {"I–O": 1.8, "Al–O": 1.9, "K–O": 2.84}, "neighbours": {"K": "9 O (3 at 2.84, 3 at 2.89 and 3 at 2.96 Å)", "Al": "6 O at 1.90 Å [AlO₆ octahedron, angles 86 to 94°]", "I": "3 O (1 at 1.80, 1 at 1.83 and 1 at 1.84 Å) [IO₃ trigonal pyramid]", "O1": "1 I at 1.83 Å and 1 K at 2.84 Å", "O2": "1 I at 1.80 Å and 1 K at 2.96 Å", "O3": "1 I at 1.84 Å, 1 Al at 1.90 Å (I–O–Al 134°) and 1 K at 2.89 Å"}, "shortest_distances_of_other_pairs_Å": {"K–Al": 3.64, "K–K": 3.91}, "lowest_mixture_of_other_formulas": [{"formula": "K3Al(IO3)6", "space_group": "P-1", "share_of_atoms": 0.518, "formation_energy_eV_per_atom": -0.941, "structure_is_by_analogy": true}, {"formula": "Al(IO3)3", "space_group": "P6_3", "share_of_atoms": 0.241, "formation_energy_eV_per_atom": -0.864, "structure_is_from": "the Materials Project"}, {"formula": "KI3O8", "space_group": "Pnc2", "share_of_atoms": 0.222, "formation_energy_eV_per_atom": -0.562, "structure_is_by_analogy": true}, {"formula": "O2", "space_group": "C2/m", "share_of_atoms": 0.018, "formation_energy_eV_per_atom": -0.028, "structure_is_from": "the Materials Project"}], "energy_above_that_mixture_meV_per_atom": 18}, "structure": {"cell": {"a": 11.211, "c": 11.182}, "sites": [["K", "6c", 0, 0, 0.3252], ["Al", "3a", 0, 0, 0], ["I", "18f", 0.023, 0.4093, 0.775], ["O", "18f", 0.0473, 0.5689, 0.3654], ["O", "18f", 0.0661, 0.5414, 0.1194], ["O", "18f", 0.0682, 0.1541, 0.1046]], "relaxed_in": "r²SCAN", "before_relaxation": {"source": "a guess, made by putting other elements into another crystal's structure, and relaxing or resizing it with learned potentials", "space_group": "R-3", "cell": {"a": 11.154, "c": 11.234}, "sites": [["K", "6c", 0, 0, 0.3237], ["Al", "3a", 0, 0, 0], ["I", "18f", 0.0211, 0.4079, 0.7753], ["O", "18f", 0.0514, 0.5703, 0.3647], ["O", "18f", 0.0685, 0.542, 0.1174], ["O", "18f", 0.0717, 0.1553, 0.1037]]}}, "notes_on_the_results": {"notes": ["Through its 6 O, Al shares corners with 6 I. Through its 3 O, I shares a corner with 1 Al. That count leaves out K.", "The relaxed crystal is itself among the listed phases, one built by analogy with a form of K₂TiI₆O₁₈.", "The magnetic order is undecided, since no order with opposed spins was tried.", "Its Fermi level lies about 0.1 eV below a gap of about 3.7 eV, with 1 hole between them for every 27 atoms. A functional without exact exchange, or a high symmetry, can spread out a carrier that the real crystal traps."]}, "run_times": {"relaxation_and_ground_state": ["The learned potential PET-MAD, first guess at the structure, which DFT may not use (27 atoms): 21 s on 4 vCPUs (AMD EPYC).", "Our DFT code, r²SCAN single point, 2 runs (27 atoms): 24 s (54 k-points, light settings) and 35 s (3×3×3 k-mesh, spin-polarised) on 4 vCPUs (Intel Xeon).", "Our DFT code, r²SCAN single point, 4 runs (27 atoms): from 11 s (54 k-points, spin-polarised, light settings) to 60 s (250 k-points, spin-polarised) on 16 vCPUs (Intel Xeon), summing to 1.7 min.", "Our DFT code, r²SCAN relaxation (27 atoms, 5×5×5 k-mesh, spin-polarised, 7 steps): 46 s on 16 vCPUs (Intel Xeon).", "Our DFT code, r²SCAN single point with band energies, 2 runs (27 atoms, 250 k-points, spin-polarised): 71 s (bands at 41 k-points) and 94 s (bands at 108 k-points) on 16 vCPUs (Intel Xeon).", "Our DFT code, r²SCAN single point with density of states (27 atoms, 54 k-points, 432-point k-mesh for the density of states, spin-polarised): 59 s on 16 vCPUs (Intel Xeon).", "Our DFT code, r²SCAN+SOC single point with density of states (27 atoms, 54 k-points, 432-point k-mesh for the density of states): 91 s on 16 vCPUs (Intel Xeon).", "Together these used 2.1 vCPU-hours."]}}